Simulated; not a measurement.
{"formula": "Y3Cu", "space_group": "P4/mmm", "property": "orbital make-up of the electronic states", "method": {"name": "r²SCAN, with Löwdin's projections of the states", "program": "our DFT code", "known_error": "In our tests on 61 crystals, our DFT code and VASP agreed within 0.05 eV on a centre and 1 point on a share nine times in ten, but another choice of orbitals often changes a share by 10 to 60% of itself, and typically moves a centre by 0.1 eV, or by 0.3 for an early metal's d and 0.7 for a metal's p."}, "notes": ["Our DFT code projects the states on free atoms' orbitals, made orthogonal by Löwdin's method, and our own script averages over energy, so counts and shares are approximate.", "A shell's centre is the mean energy of the middle 80% of its filled states, over all its element's atoms, and its marks are the means around their 10% and 90% points. Its count includes its share of the bonds, so a formally empty shell has one too.", "Energies are from the Fermi level, and states are counted down to −12 eV, or −17 for Y 4d. A shell may have gaps between its marks, so its centre is a mean and needn't be a level. Weight in a distant band can pull a mark far out, and the centre too.", "Densities of states are of both spins, and are converged to about 5%, except beside narrow peaks and in dips. Those at the Fermi level are averaged over about 0.1 eV, so beside a steep edge they take in its tail.", "The rest of the states lies in shells that aren't named, such as most elements' outer s, or in no orbital, as between the atoms. Most metals' empty p shells aren't projected on, so their neighbours' counts and shares take in part of that weight.", "The d shell of Y is wide enough to take in part of the neighbours' states, so its weight in the filled states and at the Fermi level can be too high.", "The remaining notes are on the crystal's structure and ground state.", "r²SCAN can give a metal moments that are too large, or that the real one lacks, and can choose the wrong order."], "caution": "The crystal's structure or ground state is in some doubt; see the notes after the results.", "structure": {"cell": {"a": 3.501, "c": 8.918}, "sites": [["Y", "1a", 0, 0, 0], ["Y", "2h", 0.5, 0.5, 0.3097], ["Cu", "1b", 0, 0, 0.5]], "relaxed_in": "r²SCAN", "starting_structure": "a calculated one from the Alexandria database"}, "values": {"filled_shells": {"Y 4d": {"electrons_per_atom": 2.1, "centre_eV": -1.19, "lower_mark_eV": -3.3, "upper_mark_eV": -0.2}, "Cu 3d": {"electrons_per_atom": 9.7, "centre_eV": -3.1, "lower_mark_eV": -3.4, "upper_mark_eV": -2.6}}, "states_at_the_fermi_level_per_eV_per_atom": 0.92, "mean_states_per_eV_per_atom_in_ranges_from_the_fermi_level": {"−1.5 to 0 eV": 0.93, "−0.3 to 0 eV": 1.2, "0 to 0.3 eV": 0.94, "0 to 1.5 eV": 1.13}, "shares_at_the_fermi_level_percent": {"Y 4d": 77, "Cu 3d": 4, "the rest": 19}, "states_at_the_fermi_level_per_eV_per_atom_of_its_element": {"Y 4d": 0.95, "Cu 3d": 0.15}}, "ground_state": {"method": "r²SCAN", "program": "our DFT code", "energy_above_hull_meV_per_atom": 59, "magnetic_order": "antiferromagnetic"}, "notes_on_the_results": {"notes": ["Within 1.5 eV of the Fermi level the density of states, per eV and atom and averaged over about 0.1 eV, is highest (1.56) at +1.05 eV. Within 1.5 eV of the Fermi level it is lowest (0.63) at −1.00 eV.", "The remaining notes are on the crystal's structure and ground state.", "Another structure of this formula, one from Alexandria in space group Pnma, lies 47 meV per atom below the crystal.", "In its magnetic order, a distortion strains the crystal by up to 0.6% and shifts atoms by up to 0.05 Å, which is averaged out in the structure that is given."]}, "run_times": {"this_property": ["Our DFT code, r²SCAN single point with density of states (16 atoms, 112 k-points, 832-point k-mesh for the density of states, spin-polarised): 1.8 min on 16 vCPUs (Intel Xeon)."]}}